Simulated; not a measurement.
{"formula": "RbBF4", "space_group": "Pnma", "property": "spin–orbit splittings at the band edges", "method": {"name": "r²SCAN with spin–orbit coupling", "program": "our DFT code", "known_error": "In our tests on 11 semiconductors with no atom heavier than tellurium, r²SCAN's split-off energies were typically 5% under the measured ones (in Carrier and Wei, arXiv:cond-mat/0403409), while its gaps are usually too narrow, and its spin splittings have had only one test against measurement (Sakano et al., arXiv:1205.3005)."}, "notes": ["The bands, and so the gap, were made self-consistent with spin–orbit coupling, with no atom moved.", "The crystal has an inversion, which with time reversal keeps every level twofold, so no band's spins are split.", "Coordinates of k are in the reciprocal axes of the conventional cell.", "The remaining notes are on the crystal's structure and ground state.", "The gap of a halide in r²SCAN is typically 25 to 35% too narrow, by our tests."], "caution": "The crystal's structure or ground state is in some doubt; see the notes after the results.", "structure": {"cell": {"a": 9.089, "b": 5.514, "c": 7.246}, "sites": [["Rb", "4c", 0.1858, 0.25, 0.1601], ["B", "4c", 0.0617, 0.25, 0.6934], ["F", "4c", 0.173, 0.25, 0.5599], ["F", "4c", 0.4228, 0.25, 0.8882], ["F", "8d", 0.0772, 0.0428, 0.8057]], "relaxed_in": "r²SCAN", "starting_structure": "a calculated one from the Materials Project"}, "values": {"r²SCAN_gap_without_the_coupling_eV": 8.95, "r²SCAN_gap_with_the_coupling_eV": 8.94, "valence_top_at": "near k = (0, 0, 0.33)", "conduction_bottom_at": "Γ", "valence_spin_splitting_meV": 0, "valence_spin_splitting_coefficient_α_eV_Å": 0, "conduction_spin_splitting_meV": 0, "conduction_spin_splitting_coefficient_α_eV_Å": 0}, "ground_state": {"method": "r²SCAN", "program": "our DFT code", "energy_above_hull_meV_per_atom": 0, "magnetic_order": "none"}, "notes_on_the_results": {"notes": ["Without the coupling, neither edge is a threefold level that lies clear of the other bands, so no split-off energy is given.", "The remaining notes are on the crystal's structure and ground state.", "Only estimates put some other structures of this formula higher, so one may still be lower. They rest partly on a stored DFT result in ABINIT's r²SCAN, shifted by a fit to the scale of our DFT code's r²SCAN, and partly on a structure that a learned potential relaxed, and DFT didn't."]}, "run_times": {"this_property": ["Our DFT code, r²SCAN+SOC single point with band energies (24 atoms, 36 k-points, with a search for the band edges over many further k-points): 21 s on 16 vCPUs (AMD EPYC)."]}}